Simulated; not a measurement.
{"formula": "HfTiPd4", "space_group": "C2/m", "property": "relaxed structure and formation energy", "method": {"name": "r²SCAN", "program": "dft", "known_error": "On alloys and other crystals with few anions or none in our tests, it missed measured formation enthalpies by 0.05 eV per atom and volumes by 1.5% on average. Its competing phases and elements may have used any of our builds. Put on one zero, their energies agreed within 0.13 meV per atom in nine of ten, but about one magnetic run in fifty ended in another state."}, "notes": ["A learned potential took the relaxation's first steps, and DFT finished it. No distortion of lower symmetry was looked for, except any that an order of spins or orbitals brings, so the crystal may be unstable against one.", "The values with spin–orbit coupling rest on a further run, with no atom moved. All the others leave it out.", "The hull is built from a list of measured and predicted phases of these elements, in the same method. Most of those were relaxed by a learned potential and then loosely by DFT, which in a few left the potential's cell as it was.", "In our tests the cohesive energies of 22 transition metals missed by 0.4 eV per atom on average, and a compound carries its elements' errors in proportion.", "The states at the Fermi level are averaged over about 0.1 eV.", "A label such as Pd1 counts that element's sites, in the structure's order.", "The formation energy is relative to hcp Hf, ω-Ti (lower in r²SCAN than its usual form) and fcc Pd (ferromagnetic in r²SCAN, unlike the real metal; the moments lower that metal by about 10 meV per Pd atom).", "Our list of phases has no other structure of this formula, so none was compared."], "structure": {"cell": {"a": 9.236, "b": 3.463, "c": 6.391, "beta": 110.06}, "sites": [["Hf", "2a", 0, 0, 0], ["Ti", "2c", 0, 0, 0.5], ["Pd", "4i", 0.3375, 0, 0.1796], ["Pd", "4i", 0.3432, 0, 0.6606]], "relaxed_in": "r²SCAN", "before_relaxation": {"source": "a calculated one from the Alexandria database", "space_group": "C2/m", "cell": {"a": 9.367, "b": 3.386, "c": 6.624, "beta": 110.7}, "sites": [["Hf", "2a", 0, 0, 0], ["Ti", "2c", 0, 0, 0.5], ["Pd", "4i", 0.3378, 0, 0.1795], ["Pd", "4i", 0.3445, 0, 0.6613]]}}, "values": {"formation_energy_eV_per_atom": -0.729, "energy_above_hull_meV_per_atom": 44, "cohesive_energy_eV_per_atom": 5.3, "band_gap_eV": 0.0, "states_at_fermi_level_per_eV_per_atom": 0.5, "unenhanced_sommerfeld_coefficient_mJ_per_K2_per_mol_of_atoms": 1.18, "density_g_per_cm3": 11.28, "volume_Å3_per_atom": 16.0, "magnetic_order": "none", "formation_energy_with_spin_orbit_eV_per_atom": -0.728, "band_gap_with_spin_orbit_eV": 0.0, "states_at_fermi_level_with_spin_orbit_per_eV_per_atom": 0.5, "dimensions_of_bonding": 3, "is_polar": false, "nearest_neighbours_Å": {"Ti–Pd": 2.68, "Hf–Pd": 2.77}, "neighbours": {"Hf": "10 Pd (4 at 2.77, 4 at 2.78 and 2 at 2.93 Å), 2 Ti at 3.20 Å and 2 Hf at 3.46 Å", "Ti": "10 Pd (4 at 2.68, 4 at 2.71 and 2 at 2.98 Å) and 2 Hf at 3.20 Å", "Pd1": "2 Ti at 2.71 Å, 6 Pd at 2.77 to 3.06 Å and 3 Hf (2 at 2.78 and 1 at 2.93 Å)", "Pd2": "3 Ti (2 at 2.68 and 1 at 2.98 Å), 2 Hf at 2.77 Å and 6 Pd at 2.77 to 3.06 Å"}, "shortest_distances_of_other_pairs_Å": {"Ti–Ti": 3.46}, "lowest_mixture_of_other_formulas": [{"formula": "HfPd3", "space_group": "P6_3/mmc", "share_of_atoms": 0.667, "formation_energy_eV_per_atom": -0.881, "structure_is_from": "the Materials Project"}, {"formula": "Ti2Pd3", "space_group": "Cmcm", "share_of_atoms": 0.208, "formation_energy_eV_per_atom": -0.616, "structure_is_from": "the Materials Project"}, {"formula": "Ti2Pd", "space_group": "I4/mmm", "share_of_atoms": 0.125, "formation_energy_eV_per_atom": -0.453, "structure_is_from": "the Materials Project"}], "energy_above_that_mixture_meV_per_atom": 44}, "notes_on_the_results": {"notes": ["No lower state came from starting with parallel or opposed spins."]}, "run_times": {"relaxation_and_ground_state": ["The learned potential PET-MAD, first guess at the structure, which DFT may not use (6 atoms): 12 s on 4 vCPUs (AMD EPYC).", "r²SCAN single point, 8 runs (6 atoms): from 12 s (120 k-points, spin-polarised) to 26 s (972 k-points) on 4 vCPUs (AMD EPYC), summing to 2.3 min.", "r²SCAN single point, 4 runs (12 atoms, 200 k-points, spin-polarised, light settings): 11 to 23 s each on 16 vCPUs (AMD EPYC), summing to 62 s.", "r²SCAN relaxation (6 atoms, 480 k-points, 8 steps): 17 s on 16 vCPUs (AMD EPYC).", "r²SCAN single point with band energies (6 atoms, 480 k-points, bands at 593 k-points): 12 s on 16 vCPUs (AMD EPYC).", "r²SCAN single point with density of states (6 atoms, 240 k-points, 1,920-point k-mesh for the density of states): 9 s on 16 vCPUs (AMD EPYC).", "r²SCAN+SOC single point with density of states (6 atoms, 240 k-points, 1,920-point k-mesh for the density of states): 33 s on 16 vCPUs (AMD EPYC).", "Together these used 45 vCPU-minutes."]}}